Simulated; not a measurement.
{"formula": "NaTlMgBr6", "space_group": "P-31c", "property": "relaxed structure and formation energy", "method": {"name": "r²SCAN+rVV10", "program": "our DFT code"}, "notes": ["A learned potential took the relaxation's first steps, and DFT finished it. No distortion of lower symmetry was looked for, except any that an order of spins or orbitals brings, so the crystal may be unstable against one.", "The values with spin–orbit coupling rest on a further run, with no atom moved. All the others leave it out. In our tests on six compounds, our DFT code and VASP differed by 0.01 eV per atom on average in the coupling's effect on the formation energy.", "The hull is built from a list of measured and predicted phases of these elements, in the same method. Most of those were relaxed by a learned potential and then loosely by DFT, which in a few left the potential's cell as it was.", "Without spin–orbit coupling, which lowers free atoms of Tl, Pb, Bi and Po, the cohesive energy is too high.", "The formation energy is relative to bcc Na, hcp Tl, hcp Mg and solid Br₂.", "Our list of phases has no other structure of this formula, so none was compared.", "The gap of a halide in r²SCAN+rVV10 is typically 25 to 35% too narrow, by our tests."], "structure": {"cell": {"a": 6.876, "c": 12.892}, "sites": [["Na", "2b", 0, 0, 0], ["Tl", "2c", "1/3", "2/3", 0.25], ["Mg", "2d", "2/3", "1/3", 0.25], ["Br", "12i", 0.0108, 0.3602, 0.6292]], "relaxed_in": "r²SCAN+rVV10", "before_relaxation": {"source": "a calculated one from the Alexandria database", "space_group": "P-31c", "cell": {"a": 7.018, "c": 13.398}, "sites": [["Na", "2b", 0, 0, 0], ["Tl", "2c", "1/3", "2/3", 0.25], ["Mg", "2d", "2/3", "1/3", 0.25], ["Br", "12i", 0.0119, 0.365, 0.6322]]}}, "values": {"formation_energy_eV_per_atom": -1.214, "energy_above_hull_meV_per_atom": 13, "cohesive_energy_eV_per_atom": 2.79, "band_gap_eV": 1.98, "gap_is_direct": false, "least_direct_gap_eV": 1.99, "density_g_per_cm3": 4.6, "volume_Å3_per_atom": 29.33, "magnetic_order": "none", "formation_energy_with_spin_orbit_eV_per_atom": -1.203, "band_gap_with_spin_orbit_eV": 1.9, "least_direct_gap_with_spin_orbit_eV": 1.9, "dimensions_of_bonding": 3, "is_polar": false, "nearest_neighbours_Å": {"Mg–Br": 2.67, "Tl–Br": 2.76, "Na–Br": 2.95}, "neighbours": {"Na": "6 Br at 2.95 Å [NaBr₆ octahedron]", "Tl": "6 Br at 2.76 Å [TlBr₆ octahedron, angles 84 to 94°]", "Mg": "6 Br at 2.67 Å [MgBr₆ octahedron]", "Br": "1 Mg at 2.67 Å, 1 Tl at 2.76 Å and 1 Na at 2.95 Å"}, "shortest_distances_of_other_pairs_Å": {"Tl–Mg": 3.97}, "lowest_mixture_of_other_formulas": [{"formula": "TlBr3", "space_group": "C2/m", "share_of_atoms": 0.444, "formation_energy_eV_per_atom": -0.577, "structure_is_by_analogy": true}, {"formula": "MgBr2", "space_group": "P-3m1", "share_of_atoms": 0.333, "formation_energy_eV_per_atom": -1.71, "structure_is_from": "the Materials Project"}, {"formula": "NaBr", "space_group": "Fm-3m", "share_of_atoms": 0.222, "formation_energy_eV_per_atom": -1.8, "structure_is_from": "the Materials Project"}], "energy_above_that_mixture_meV_per_atom": 13}, "notes_on_the_results": {"notes": ["Through its 6 Br, Na shares corners with 6 Tl and 6 Mg. Through its 6 Br, Tl shares edges with 3 Mg, and corners with 6 Na. Through its 6 Br, Mg shares edges with 3 Tl, and corners with 6 Na.", "No moments survive from a start with parallel spins.", "The band gap is indirect, from M to Γ. The least direct gap lies at Γ."], "on_the_method": {"known_error": "On compounds with a large volume per atom in our tests, it missed measured formation enthalpies by 0.06 eV per atom and volumes by 1.7% on average. Its competing phases and elements may have used any of our builds. Put on one zero, their energies agreed within 0.13 meV per atom in nine of ten, but about one magnetic run in fifty ended in another state."}}, "run_times": {"relaxation_and_ground_state": ["The learned potential PET-MAD, first guess at the structure, which DFT may not use (18 atoms): 14 s on 4 vCPUs (AMD EPYC).", "Our DFT code, r²SCAN+rVV10 single point, 3 runs (18 atoms): from 15 s (75 k-points) to 23 s (32 k-points, spin-polarised) on 4 vCPUs (Intel Xeon), summing to 53 s.", "Our DFT code, r²SCAN+rVV10 relaxation (18 atoms, 32 k-points, 5 steps): 10 s on 16 vCPUs (Intel Xeon).", "Our DFT code, r²SCAN+rVV10 single point with band energies, 2 runs (18 atoms, 32 k-points): 7 s (bands at 25 k-points) and 13 s (bands at 33 k-points) on 16 vCPUs (Intel Xeon).", "Our DFT code, r²SCAN+rVV10+SOC single point with band energies (18 atoms, 18 k-points, bands at 9 k-points): 30 s on 16 vCPUs (Intel Xeon).", "Together these used 20 vCPU-minutes."]}}